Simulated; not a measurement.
{"formula": "NbPd3", "space_group": "P6_3/mmc", "property": "plasma frequency and Fermi velocity", "method": {"name": "r²SCAN", "program": "The DFT code and BoltzTraP2 26.3.1", "known_error": "In our tests on 28 metals, its plasma frequencies missed the measured ones by 13% in the median and were mostly too high, most of all in the magnets Fe and FeSn, at 1.7 and 2.6 times the measured."}, "notes": ["BoltzTraP2 interpolated the bands from 152 irreducible k-points. The sums over the Fermi surface are at 300 K, without spin–orbit coupling. The plasma frequency is Drude's, unscreened. All electrons are taken to have one mean free path λ, which isn't calculated. Correlations that make electrons heavier are left out."], "structure": {"cell": {"a": 5.511, "c": 4.653}, "sites": [["Nb", "2c", "1/3", "2/3", 0.25], ["Pd", "6h", 0.832, 0.664, 0.25]], "relaxed_in": "r²SCAN", "starting_structure": "a calculated one from the Alexandria database"}, "values": {"plasma_frequency_eV": 3.94, "rms_fermi_velocity_1e5_m_per_s": 3.9, "resistivity_times_mean_free_path_1e-16_ohm_m2": 14.9, "lowest_plasma_frequency_eV": 3.11, "highest_plasma_frequency_eV": 4.29, "resistivity_times_mean_free_path_along_best_axis_1e-16_ohm_m2": 12.5, "resistivity_times_mean_free_path_along_worst_axis_1e-16_ohm_m2": 24.1}, "ground_state": {"method": "r²SCAN", "program": "dft", "energy_above_hull_meV_per_atom": 30, "magnetic_order": "none"}, "notes_on_the_results": {"notes": ["The plasma frequency is 4.29 eV in the ab plane and 3.11 along c, with a root mean square of 3.94. On their own k-mesh, these sums have 0.60 states per eV and atom at the Fermi level.", "The resistivity times λ is 12.5 × 10⁻¹⁶ Ω m² in the ab plane and 24.1 along c, with a harmonic mean of 14.9.", "The remaining notes are on the crystal's structure and ground state.", "The crystal lies 30 meV per atom above another structure of this formula, one from the Materials Project in space group Pmmn."]}, "run_times": {"this_property": ["r²SCAN single point with band energies, 2 runs (8 atoms, 441 k-points): 15 s (bands at 72 k-points) and 17 s (bands at 152 k-points) on 4 vCPUs (Intel Xeon).", "r²SCAN single point with band energies (8 atoms, 441 k-points, bands at 320 k-points): 15 s on 16 vCPUs (Intel Xeon).", "BoltzTraP2, band interpolation and Boltzmann transport, 2 runs (8 atoms, 6 bands): 7 s (72 irreducible k-points) and 9 s (152 irreducible k-points) on 4 vCPUs (AMD EPYC).", "Together these used 7.2 vCPU-minutes."]}}